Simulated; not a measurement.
{"property": "XPS core-level shifts at a defect", "host": "zinc-blende ZnSe", "formula": "ZnSe", "space_group": "F-43m", "defect": "Cl on a site of Se next to N on a site of Se", "symbol": "Cl_Se–N_Se(0)", "charge": 0, "series": ["Core-level shifts of N in zinc-blende ZnSe", "Core-level shifts of Cl in zinc-blende ZnSe", "Core-level shifts of the host's atoms around a guest on a site of Se next to N on a site of Se in zinc-blende ZnSe"], "method": "Every value is calculated by DFT, and not measured, in the plane-wave PAW program VASP 6.6.1. The cell has 216 sites, on a lattice from r²SCAN in our DFT code, with one mean-value k-point, a cutoff of 410 eV, a finer grid for the density than usual and the PAW files Cl_GW, N, Se_GW and Zn. The start is the lowest state of this charge in an earlier search of many sites, shapes and spins, in r²SCAN and HSE06. Its relaxation is in the meta-GGA r²SCAN, as a closed shell. That state's bonds, charges and core levels are used to choose at most three atoms, within 5.5 Å of the defect. On that structure, r²SCAN, the screened hybrid HSE06 and the GGA PBEsol give each one's binding energy as the difference of two total energies (ΔSCF), without and with a whole core hole. Its electron leaves the cell, the valence electrons relax, and the atoms and the other core electrons are held. The hole has no spin, and there is no spin–orbit coupling. Such an energy holds a constant of the PAW file, so only its shift is given, from a reference in the same supercell. Our own code aligns each cell with the perfect one by its far atoms' core levels, and takes out the potential of a charged defect's images, as Kumagai and Oba's point charges (Phys. Rev. B 89, 195205) in the crystal's calculated static permittivity. Bader charges are from critic2, with the smooth valence density summed in the whole density's basins, so they can differ from all-electron ones. The warm-ups start from neutral atoms' density, which in a charged cell draws a harmless warning from VASP's mixer (BRMIX).", "definitions": "A positive shift is to a higher binding energy. It's that between two peaks of one sample, with one Fermi level, in the limit of few defects. A defect that moves the Fermi level also moves all the peaks together, which isn't counted. A charged defect's own potential is counted, with no screening by free carriers or by a nearby defect of the other sign. The initial-state part is from the Kohn–Sham core level in the ground state, and the screening part is the rest, which is negative where the electrons screen the hole better than at the reference. The final state is the one that an SCF with a closed shell reached, and there are no satellites, widths or intensities. Few atoms lie beside a dilute defect, so a shift doesn't show that its peak could be seen. A small v is a vacancy.", "lab_check": "This method missed its lab check, whose mark was a mean miss of 25%. On 36 shifts of a host's atom with one or two known bonds changed, r²SCAN's mean miss was 0.63 eV, or 56% of the measured shifts' mean size (59% in HSE06 and 52% in PBEsol). Of the 34 that were measured at 0.3 eV or more, it gave 33 the right sign and 1 almost no shift, but it gave the smaller shift of Si–H in silicon the wrong sign. All are lines of O, C, Si, Ge or As, so no metal's line was checked, and none was measured at a lone defect in a bulk crystal. They are of the same bond at a surface, at an interface or in a film, where its strain, screening and charge differ. Our shift was too large in 13 of the 14 where our defect was charged (mostly O–H), and too small in 15 of the 22 where it was neutral. On 6 shifts between two forms of a guest, mostly in heavily doped or implanted samples, r²SCAN's mean miss was 2.55 eV (89%), with every sign right. Most of that miss is from two shifts in SiO₂ between forms of opposite charge, which it made about 2.5 times too large.", "known_error": "In our tests in r²SCAN, a cell about twice as large moved 35 shifts at 16 charged defects by a mean 0.02 eV (1.5% of their mean size) and at most 0.08, and 12 shifts at 6 neutral ones by a mean 0.04 eV (6%) and at most 0.15, at a deep defect in silicon. A cutoff of 600 eV with harder PAW files for the light elements moved 20 shifts by a mean 0.01 eV (0.7%). Like atoms' core levels in the perfect cells differ by up to 0.04 eV, and mostly by under 0.01, so a shift of under 0.1 eV means little. Searching 61 defects again, with three times the random moves, found a lower state at 7 of their 183 stable charges (4%).", "lines": [{"line": "N 1s", "atom": "N1", "which": "the defect's own N", "neighbours_in_r²SCAN": "4 Zn at 1.92 to 1.99 Å", "Bader_charge_in_r²SCAN_e": -1.44, "against": "the line of N_Se(-1) in the same crystal", "shift_eV": {"r²SCAN": 0.43, "HSE06": 0.44, "PBEsol": 0.4}, "agreement_between_methods": "The three methods agree on the sign. They span 0.04 eV, or 9% of their mean size.", "parts_in_r²SCAN_eV": {"initial_state": 0.41, "screening": 0.02}, "alignment_and_images_included_in_r²SCAN_eV": 0.24, "reference_sites_in_r²SCAN": [{"neighbours": "4 Zn at 1.96 Å", "Bader_charge_e": -1.44}]}, {"line": "Cl 2p", "atom": "Cl2", "which": "the defect's own Cl", "neighbours_in_r²SCAN": "4 Zn at 2.52 to 3.16 Å", "Bader_charge_in_r²SCAN_e": -0.67, "against": "the line of Cl_Se(+1) in the same crystal", "shift_eV": {"r²SCAN": -0.42, "HSE06": -0.43, "PBEsol": -0.4}, "agreement_between_methods": "The three methods agree on the sign. They span 0.03 eV, or 7% of their mean size.", "parts_in_r²SCAN_eV": {"initial_state": -0.48, "screening": 0.06}, "alignment_and_images_included_in_r²SCAN_eV": -0.27, "reference_sites_in_r²SCAN": [{"neighbours": "4 Zn at 2.62 to 2.63 Å", "Bader_charge_e": -0.67}]}, {"line": "Zn 2p", "atom": "Zn3", "which": "the Zn whose bonds the defect changes most, or one of several such, which is on or near a site of its own, 1.9 Å from the nearest part of the defect", "neighbours_in_r²SCAN": "1 N at 1.92 Å and 2 Se at 2.47 Å", "Bader_charge_in_r²SCAN_e": 0.91, "against": "the line of Zn in the perfect crystal", "shift_eV": {"r²SCAN": 0.06, "HSE06": 0.06, "PBEsol": 0.04}, "agreement_between_methods": "The three methods agree that it's within 0.1 eV of zero. They span 0.02 eV.", "parts_in_r²SCAN_eV": {"initial_state": -0.06, "screening": 0.12}, "alignment_and_images_included_in_r²SCAN_eV": -0.03, "reference_sites_in_r²SCAN": [{"neighbours": "4 Se at 2.45 Å", "Bader_charge_e": 0.81}]}], "structure_in_r²SCAN": {"shape": "One N lies on a 4-fold site of Se, with 4 Zn at 1.92 to 1.99 Å. One Cl lies on a 4-fold site of Se, with 4 Zn at 2.52 to 3.16 Å. Those two atoms are 4.19 Å apart.", "largest_force_eV_per_Å": 0.03, "triplet_above_the_closed_shell_at_this_structure_and_k_point_eV": 2.36, "nearest_and_most_shifted_atoms": {"columns": "atom, x, y and z (Å from the defect's middle), Bader charge (e), and initial-state shift (eV; Cl 2p, N 1s, Se 3d and Zn 2p) from its own site in the perfect crystal, or for one of the defect's own atoms from its reference", "rows": ["N1 0.044 -1.480 1.480 -1.44 +0.41", "Cl2 -0.044 1.480 -1.480 -0.67 -0.48", "Zn3 1.387 -0.510 0.510 +0.91 -0.06", "Zn4 -1.079 -0.315 2.597 +0.92 -0.44", "Zn5 -1.079 -2.597 0.315 +0.92 -0.44", "Zn6 1.160 -2.642 2.641 +0.91 -0.44", "Zn7 1.482 2.895 -2.896 +0.86 +0.27", "Zn8 -1.479 -0.078 -2.883 +0.85 +0.21", "Zn9 -1.478 2.883 0.078 +0.85 +0.21", "Se10 2.791 -1.458 4.197 -0.82 -0.14", "Se11 2.791 -4.197 1.458 -0.82 -0.14", "Se12 0.033 -4.218 4.218 -0.81 -0.14", "Se13 -2.726 -1.409 4.186 -0.82 -0.15", "Se14 -2.726 -4.186 1.409 -0.82 -0.15", "Se15 0.009 1.322 4.198 -0.82 -0.11", "Se16 0.009 -4.198 -1.322 -0.82 -0.11"]}, "references": {"Cl_Se(+1)": "One Cl lies on a 4-fold site of Se, with 4 Zn at 2.62 to 2.63 Å.", "N_Se(-1)": "One N lies on a 4-fold site of Se, with 4 Zn at 1.96 Å."}, "primitive_cell_Å": ["2.8333 -2.8333 0.0000", "-2.8333 0.0000 -2.8333", "2.8333 2.8333 0.0000"], "supercell_matrix": [[-3, 0, 3], [-3, 0, -3], [-3, -6, -3]], "nearest_image_Å": 17}, "run_times": ["r²SCAN relaxation in VASP, with core levels and a triplet's single point, 3 runs (216 atoms): 1,648 to 3,584 s each on 16 vCPUs (AMD EPYC).", "r²SCAN relaxation of the perfect cell in VASP, with core levels (216 atoms): 1,062 s on 16 vCPUs (Intel Xeon).", "r²SCAN single point in VASP, and its Bader charges in critic2, 4 runs (216 atoms): 980 to 2,177 s each on 16 vCPUs (AMD EPYC, Intel Xeon).", "r²SCAN single points without a core hole and with each, in VASP, from a semilocal warm-up, 5 runs (216 atoms): 1,565 to 4,180 s each on 16 vCPUs (AMD EPYC, Intel Xeon).", "HSE06 single point without a core hole, in VASP, from a semilocal warm-up, 4 runs (216 atoms): 6,598 to 9,013 s each on 16 vCPUs (AMD EPYC, Intel Xeon).", "HSE06 single point with a core hole, in VASP, from a semilocal warm-up, 7 runs (216 atoms): 5,053 to 7,686 s each on 16 vCPUs (AMD EPYC, Intel Xeon).", "PBEsol single points without a core hole and with each, in VASP, from a semilocal warm-up, 5 runs (216 atoms): 887 to 4,474 s each on 16 vCPUs (AMD EPYC, Intel Xeon).", "PBEsol single point without a core hole, in VASP, from a semilocal warm-up (216 atoms): 581 s on 16 vCPUs (Intel Xeon)."]}